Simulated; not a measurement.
{"formula": "NiAgIn", "space_group": "Cmcm", "property": "Bader charges", "method": {"name": "r²SCAN, with Bader's analysis of the density", "program": "our DFT code", "known_error": "In our tests on over 100 crystals, our DFT code's and VASP's mean charges of an element differed by 0.01 e in the median, and by about 0.3 e at most, in perchlorates, where our DFT code's match a calculation with all the electrons."}, "notes": ["A Bader charge is not an oxidation state: in a salt it's usually smaller, and in an alloy it also counts how the atoms share the space.", "Our own script averages the atoms' charges, and gives any maximum of the density on a bond between two like atoms of a non-metal or metalloid to those atoms.", "Electrons between the atoms, as in an electride, count as an atom's unless the density has a maximum there."], "values": {"mean_charges_e": {"Ni": -0.26, "Ag": -0.15, "In": 0.41}, "mean_basin_volumes_Å3": {"Ni": 13.5, "Ag": 17.6, "In": 17.0}}, "structure": {"cell": {"a": 3.048, "b": 14.361, "c": 4.393}, "sites": [["Ni", "4c", 0, 0.0607, 0.25], ["Ag", "4c", 0, 0.7195, 0.25], ["In", "4c", 0, 0.4103, 0.25]], "relaxed_in": "r²SCAN", "starting_structure": "a calculated one from the Alexandria database"}, "ground_state": {"method": "r²SCAN", "program": "our DFT code", "energy_above_hull_meV_per_atom": 105, "magnetic_order": "none"}, "run_times": {"this_property": ["Our DFT code, r²SCAN single point with Bader charges (6 atoms, 972 k-points): 54 s on 4 vCPUs (Intel Xeon)."]}}